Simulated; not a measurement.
{"material": "amorphous SiO₂/largely crystalline HfO₂ with an oxide layer of 75% Zr and 25% Mg", "family": "dipole layers between amorphous silica and largely crystalline hafnia", "design": {"dopant": "Mg", "codopant": "Zr", "share": 75}, "added_cations_1e14_per_cm2": {"Mg": 1.81, "Zr": 5.44}, "method": "Learned potentials made this structure. NEP89 quenched the two films, and PET-MAD relaxed them, and then, with every mass set to 25 u, melted the middle of the stack at 5000 K, held it at 3200 K for 4.5 ps, cooled it to 1400 K in 9 ps and then to 100 K, and relaxed it. r²SCAN at 500 eV (PAW, Γ point, dipole correction) then relaxed it for up to 12 steps, towards 0.12 eV/Å. Atoms tagged 0 stayed where the potentials put them, and those tagged 2 moved as one body. The undoped stacks' and crystalline oxides' values were calculated beforehand in the DFT code, with the same PAW files. A threshold shift is the vacuum step of a blank, which is the same stack with a layer of HfO₂, less this stack's.", "check_against_measurements": "This method missed its check: for six elements, differences between mean shifts were 0.32 V off, where 0.25 was allowed and predicting no change gives 0.44. That supports a large change's direction, and not its size. The other quantities are unchecked. No measured shift was compared for Zr.", "limits": "There is no silicon channel, gate metal or fixed charge, and the layer was put at the interface by hand. The potentials have no explicit long-range electrostatics. PET-MAD's energies favour large dipoles more than r²SCAN's do, so it probably exaggerates differences between layers. The slab's free faces can set its gap. The melt's height is fixed by an assumed volume for each oxide, which the added thickness mostly repeats.", "note": "This is one small glass. Its step scatters from glass to glass by 0.6 to 1.2 V, depending on the layer, so only the mean of many is a prediction. A state's shares are as the DFT code divides it among the atoms, and another division would give other shares.", "zero_of_the_shifts": "The blank only adds HfO₂ to HfO₂, which should shift nothing, yet its vacuum step lies 0.26 ± 0.05 V from that of the stack with no layer, for an unknown cause. So the zero of these shifts is unsure by about that much, and those from the blank were mostly more negative than the measured ones. This layer's mean shift is negative from the blank and positive from the stack with no layer, so the calculation doesn't show which way it moves a threshold.", "threshold_shift_of_all_cells_V": {"mean": -0.092, "standard_error": 0.061, "cells": 128, "mean_from_the_stack_with_no_layer": 0.173}, "r2SCAN": {"vacuum_step_hafnia_less_silica_eV": -2.296, "slab_gap_eV": 3.556, "highest_filled_state_shares": {"O": 0.95, "Si": 0.04, "Hf": 0.0, "Zr": 0.0, "Mg": 0.01}, "lowest_empty_state_shares": {"O": 0.38, "Si": 0.0, "Hf": 0.58, "Zr": 0.03, "Mg": 0.0}, "threshold_shift_V": 1.125, "largest_force_left_eV_per_angstrom": 0.084, "dopants": {"Mg": {"effective_coordination_number": 3.74, "oxygen_bond_angstrom": 1.989, "share_of_its_oxygens_on_Si": 0.62, "share_of_its_oxygens_on_Hf": 0.25}, "Zr": {"effective_coordination_number": 5.42, "oxygen_bond_angstrom": 2.104, "share_of_its_oxygens_on_Si": 0.31, "share_of_its_oxygens_on_Hf": 0.62}}, "Si_O_Si_bridges": 43, "oxygens_on_one_Si": 10, "O_O_bonds": 0}, "structure_from_the_learned_potentials": {"cell_angstrom": [10.5, 10.5, 29.0], "elements": "O O O O O Si Si O O O O O O O Si O O Si O O O Si Si Si Si O O Si O O O Si O Si O O O O O O O Si O O O Si O Si O O Si Si O O Si O Si O O Si Si O O O Si O Si O O Si O Si Hf Hf Hf Hf Hf O O O O Hf O O Hf O Hf Hf Hf O O O O Hf O Hf O O O O O O O O O O O O O O O Hf Hf O Hf O Hf O O O Hf O Hf O O O O Hf O Hf O Hf Hf Hf O O O O O O O O O Hf O Zr Zr O Zr Mg O O O O O O Zr O Zr O O O O Zr O Mg", "tags": "1110111100111110000111101000101100000110110110000100000100101100011000012121212121222121221112221112222122112112122122121111221111112122122122111111111111111111111111", "positions_angstrom": [[2.41, 7.921, 10.71], [1.808, 6.834, 16.102], [2.08, 4.678, 10.172], [6.349, 4.383, 5.862], [6.891, 8.962, 9.48], [4.172, 5.423, 12.844], [2.202, 3.748, 11.464], [5.183, 6.061, 11.767], [3.03, 7.819, 6.214], [0.044, 4.913, 8.592], [10.347, 0.082, 10.326], [4.803, 4.968, 14.274], [5.99, 9.878, 11.967], [7.54, 4.9, 11.322], [3.118, 1.095, 10.942], [4.617, 9.996, 6.382], [5.6, 1.878, 5.868], [1.66, 4.864, 8.648], [2.139, 3.711, 7.616], [2.949, 6.367, 13.359], [7.269, 7.509, 11.631], [7.798, 3.318, 10.977], [2.476, 8.942, 9.527], [7.954, 4.515, 6.126], [6.597, 6.171, 11.004], [3.749, 8.804, 8.563], [10.024, 2.492, 7.548], [2.183, 3.877, 5.995], [6.606, 2.855, 9.998], [4.959, 3.397, 7.941], [0.277, 8.853, 12.589], [1.408, 3.184, 14.016], [3.728, 3.622, 5.565], [8.817, 10.15, 6.262], [9.662, 0.844, 5.53], [1.021, 2.878, 5.4], [1.15, 9.013, 8.561], [9.753, 6.61, 14.835], [6.427, 6.421, 9.4], [2.187, 6.271, 8.053], [1.107, 4.016, 12.644], [3.435, 0.727, 13.942], [5.723, 0.973, 8.341], [9.566, 8.384, 10.087], [2.618, 10.488, 9.965], [6.803, 7.678, 8.413], [1.872, 5.429, 5.587], [10.202, 9.527, 9.044], [5.679, 7.827, 7.244], [1.959, 2.196, 11.156], [5.149, 3.364, 6.314], [10.038, 2.383, 5.92], [9.385, 9.998, 7.763], [8.171, 4.303, 7.741], [5.798, 0.552, 6.758], [4.28, 1.97, 10.244], [9.48, 3.697, 8.49], [8.848, 3.365, 5.38], [0.132, 2.224, 14.27], [4.233, 8.568, 7.049], [7.065, 9.027, 11.112], [9.121, 3.223, 10.003], [7.244, 10.468, 6.379], [8.555, 5.945, 5.609], [9.135, 7.288, 6.329], [3.639, 4.061, 12.114], [5.376, 2.332, 9.13], [8.223, 7.359, 7.688], [0.26, 7.228, 6.506], [1.817, 6.752, 6.542], [8.934, 8.699, 5.527], [9.898, 9.384, 11.397], [0.961, 1.472, 23.184], [4.917, 5.208, 19.336], [3.556, 3.223, 22.099], [0.02, 8.18, 19.286], [8.804, 6.722, 22.076], [4.028, 3.296, 19.765], [2.439, 4.971, 21.804], [6.157, 10.486, 16.795], [7.684, 4.973, 21.791], [10.376, 1.617, 19.368], [4.926, 3.227, 23.572], [7.368, 10.217, 23.609], [6.22, 1.471, 23.195], [9.309, 10.272, 19.711], [3.556, 6.724, 22.096], [7.551, 0.058, 18.356], [8.802, 10.222, 22.075], [2.113, 3.22, 23.62], [1.557, 4.368, 15.133], [4.14, 8.981, 17.621], [5.067, 0.96, 14.377], [6.221, 4.972, 23.192], [10.171, 3.222, 23.551], [0.965, 4.97, 23.186], [1.272, 3.076, 19.77], [9.272, 3.649, 15.941], [3.832, 5.107, 17.747], [4.966, 1.479, 21.614], [4.966, 8.473, 21.612], [7.37, 6.723, 23.607], [2.111, 6.723, 23.613], [3.612, 10.269, 20.042], [7.685, 8.472, 21.788], [10.213, 1.476, 21.594], [5.922, 7.281, 18.542], [9.126, 3.126, 19.779], [10.214, 8.476, 21.596], [8.855, 6.912, 19.942], [3.848, 1.42, 17.896], [6.222, 8.47, 23.191], [7.946, 3.383, 17.618], [7.369, 3.224, 23.609], [0.965, 8.474, 23.184], [3.831, 6.78, 20.022], [3.554, 10.226, 22.095], [4.925, 10.226, 23.567], [1.394, 9.048, 18.152], [2.11, 10.223, 23.616], [5.896, 8.369, 16.454], [1.013, 6.605, 19.744], [4.9, 1.31, 19.559], [9.834, 7.288, 17.426], [10.172, 6.724, 23.55], [4.925, 6.724, 23.572], [1.239, 4.63, 17.77], [7.858, 6.61, 18.22], [9.223, 5.0, 18.006], [2.631, 3.146, 17.985], [6.515, 1.978, 18.519], [0.185, 4.826, 19.515], [8.802, 3.223, 22.076], [4.627, 8.572, 19.518], [2.438, 1.475, 21.801], [10.213, 4.971, 21.598], [7.175, 9.025, 14.762], [2.44, 8.476, 21.803], [4.964, 4.977, 21.613], [7.304, 6.841, 16.248], [10.169, 10.228, 23.549], [7.684, 1.472, 21.798], [6.656, 3.16, 16.145], [8.948, 8.152, 15.674], [7.877, 2.512, 12.383], [10.129, 1.17, 15.938], [0.032, 5.414, 16.236], [2.663, 2.157, 14.055], [2.481, 8.68, 16.488], [1.814, 7.673, 12.444], [3.688, 3.232, 16.223], [8.36, 9.822, 11.904], [3.438, 0.375, 12.377], [7.906, 8.778, 17.616], [2.836, 10.127, 14.99], [8.32, 1.101, 14.805], [3.446, 5.49, 15.636], [6.144, 10.08, 19.667], [5.21, 1.876, 16.323], [4.325, 7.417, 15.719], [0.975, 1.75, 17.538], [8.942, 1.478, 17.69], [6.782, 4.823, 18.646], [6.985, 0.151, 13.583], [10.25, 9.722, 15.817], [8.655, 2.943, 14.118]]}, "structure_after_r2SCAN": {"cell_angstrom": [10.5, 10.5, 29.0], "elements": "O O O O O Si Si O O O O O O O Si O O Si O O O Si Si Si Si O O Si O O O Si O Si O O O O O O O Si O O O Si O Si O O Si Si O O Si O Si O O Si Si O O O Si O Si O O Si O Si Hf Hf Hf Hf Hf O O O O Hf O O Hf O Hf Hf Hf O O O O Hf O Hf O O O O O O O O O O O O O O O Hf Hf O Hf O Hf O O O Hf O Hf O O O O Hf O Hf O Hf Hf Hf O O O O O O O O O Hf O Zr Zr O Zr Mg O O O O O O Zr O Zr O O O O Zr O Mg", "tags": "1110111100111110000111101000101100000110110110000100000100101100011000012121212121222121221112221112222122112112122122121111221111112122122122111111111111111111111111", "positions_angstrom": [[2.412, 8.211, 10.8], [1.602, 7.266, 15.72], [2.211, 4.832, 10.129], [6.349, 4.383, 5.862], [6.851, 8.983, 9.442], [4.104, 5.535, 12.709], [2.172, 3.873, 11.391], [5.043, 6.081, 11.536], [3.03, 7.819, 6.214], [0.044, 4.913, 8.592], [10.328, 0.124, 10.295], [4.803, 5.319, 14.146], [5.877, 10.11, 11.786], [7.476, 4.961, 11.393], [3.005, 1.252, 10.779], [4.617, 9.996, 6.382], [5.6, 1.878, 5.868], [1.66, 4.864, 8.648], [2.139, 3.711, 7.616], [2.838, 6.456, 13.189], [7.085, 7.616, 11.656], [7.729, 3.404, 10.93], [2.483, 9.073, 9.501], [7.954, 4.515, 6.126], [6.542, 6.235, 10.983], [3.749, 8.804, 8.563], [10.024, 2.492, 7.548], [2.183, 3.877, 5.995], [6.595, 2.923, 9.926], [4.959, 3.397, 7.941], [0.113, 8.988, 12.622], [1.155, 3.511, 13.86], [3.728, 3.622, 5.565], [8.817, 10.15, 6.262], [9.662, 0.844, 5.53], [1.021, 2.878, 5.4], [1.15, 9.013, 8.561], [9.499, 7.044, 14.567], [6.485, 6.409, 9.378], [2.187, 6.271, 8.053], [0.995, 4.254, 12.429], [3.255, 1.071, 13.761], [5.723, 0.973, 8.341], [9.542, 8.414, 10.102], [2.606, 10.676, 9.725], [6.803, 7.678, 8.413], [1.872, 5.429, 5.587], [10.202, 9.527, 9.044], [5.679, 7.827, 7.244], [1.851, 2.364, 10.958], [5.149, 3.364, 6.314], [10.038, 2.383, 5.92], [9.385, 9.998, 7.763], [8.171, 4.303, 7.741], [5.798, 0.552, 6.758], [4.268, 2.09, 10.238], [9.48, 3.697, 8.49], [8.848, 3.365, 5.38], [-0.177, 2.63, 14.052], [4.233, 8.568, 7.049], [6.944, 9.124, 11.067], [9.09, 3.28, 10.03], [7.244, 10.468, 6.379], [8.555, 5.945, 5.609], [9.135, 7.288, 6.329], [3.572, 4.086, 12.167], [5.363, 2.345, 9.102], [8.223, 7.359, 7.688], [0.26, 7.228, 6.506], [1.817, 6.752, 6.542], [8.934, 8.699, 5.527], [9.796, 9.478, 11.37], [0.737, 2.06, 22.876], [4.712, 5.832, 19.035], [3.332, 3.81, 21.791], [-0.206, 8.74, 18.992], [8.58, 7.31, 21.768], [3.802, 3.853, 19.472], [2.215, 5.559, 21.496], [5.907, 11.007, 16.484], [7.46, 5.561, 21.483], [10.153, 2.178, 19.085], [4.702, 3.814, 23.264], [7.144, 10.804, 23.301], [5.996, 2.058, 22.887], [9.09, 10.822, 19.42], [3.332, 7.312, 21.788], [7.311, 0.594, 18.008], [8.578, 10.81, 21.767], [1.889, 3.808, 23.312], [1.324, 4.715, 14.936], [3.98, 9.445, 17.31], [4.873, 1.427, 14.108], [5.997, 5.56, 22.884], [9.947, 3.81, 23.243], [0.741, 5.557, 22.878], [1.039, 3.647, 19.503], [9.088, 4.17, 15.706], [3.591, 5.673, 17.5], [4.742, 2.066, 21.306], [4.742, 9.06, 21.304], [7.146, 7.31, 23.299], [1.887, 7.31, 23.305], [3.405, 10.849, 19.738], [7.461, 9.059, 21.48], [9.989, 2.063, 21.286], [5.741, 7.744, 18.439], [8.882, 3.691, 19.476], [9.99, 9.064, 21.288], [8.639, 7.452, 19.649], [3.623, 1.958, 17.595], [5.998, 9.057, 22.883], [7.752, 3.917, 17.311], [7.145, 3.811, 23.301], [0.741, 9.061, 22.876], [3.566, 7.372, 19.725], [3.33, 10.813, 21.787], [4.701, 10.813, 23.259], [1.234, 9.539, 17.917], [1.886, 10.811, 23.308], [5.713, 8.896, 16.054], [0.778, 7.17, 19.473], [4.678, 1.886, 19.243], [9.609, 7.849, 17.141], [9.948, 7.311, 23.242], [4.701, 7.312, 23.264], [1.037, 5.191, 17.516], [7.633, 7.132, 17.928], [9.012, 5.548, 17.713], [2.409, 3.688, 17.732], [6.258, 2.535, 18.109], [-0.048, 5.403, 19.221], [8.578, 3.811, 21.768], [4.417, 9.136, 19.209], [2.214, 2.062, 21.493], [9.989, 5.558, 21.29], [6.972, 9.486, 14.469], [2.216, 9.064, 21.495], [4.74, 5.565, 21.305], [7.085, 7.354, 15.976], [9.945, 10.816, 23.241], [7.46, 2.059, 21.49], [6.602, 3.539, 15.683], [8.773, 8.638, 15.356], [7.623, 2.542, 12.34], [9.947, 1.553, 15.699], [-0.159, 5.885, 15.944], [2.359, 2.41, 13.969], [2.272, 9.087, 16.245], [1.659, 7.817, 12.433], [3.54, 3.797, 15.983], [8.246, 9.947, 11.794], [3.233, 0.582, 12.242], [7.627, 9.305, 17.297], [2.74, 10.462, 14.814], [8.135, 1.398, 14.705], [3.296, 5.93, 15.354], [5.935, 10.669, 19.35], [5.025, 2.402, 16.027], [4.136, 7.844, 15.447], [0.774, 2.27, 17.294], [8.74, 2.009, 17.426], [6.536, 5.328, 18.247], [6.828, 0.649, 13.254], [10.18, 10.119, 15.572], [8.159, 3.353, 14.153]]}, "run_times": ["melt and quench of 2 cells with the learned potential PET-MAD, 64 runs (166 atoms): 2,265 to 5,915 s each on 4 vCPUs (AMD EPYC, Intel Xeon).", "r²SCAN relaxation, 128 runs (166 atoms): 116 to 1,186 s each on 16 vCPUs (AMD EPYC, Intel Xeon).", "HSE06 single point, 4 runs (166 atoms): 663 to 795 s each on 16 vCPUs (AMD EPYC, Intel Xeon)."]}